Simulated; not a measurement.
{"subject": "A step of wet etching: the Si–Si bond of SiF–Si across the dimer of a nine-atom cage cut from Si(100) and capped with H, attacked in water by HF, with 3 further water molecules", "context": "The cluster is a free molecule that stands for one site of silicon, with no lattice to hold it. The etchant is met in dilute HF. Clusters and etchants are crossed systematically, so this needn't be a workable etch, and one step's rate isn't a film's etch rate.", "cluster_smiles": "F[Si:1]12[SiH2][SiH]3[SiH2][SiH]([SiH2]1)[SiH2][SiH:2]2[SiH2]3", "etchant_smiles": "[FH:3]", "numbered_atoms": "1 is the centre, 2 leaves it, and 3 or an atom like it attacks. Protons on N, O, S and halogens are free to move, so the names are of the starting forms.", "total_charge": 0, "method": {"search": "A learned potential (OrbMol-v2), with a correction for the solvent that we fitted to DFT, searched at random for the complexes, intermediates and saddles, with protons passing directly or by way of the other molecules. It kept only paths on which the named etchant breaks the named bond, though a water may bind the centre too, and which leave the cluster's other bonds whole. So an attack by another of the molecules, on another bond or on a capping group may be faster. Most of that search ran on a quicker network that we taught to copy the potential, which then refined the lowest. All structures are closed shells, so no path by way of radicals, or of the solid's own electrons and holes, was searched.", "structures_and_vibrations": "B3LYP-D4 in PySCF, in a C-PCM continuum of water with SMD's radii (but at least 2 Å for metals), then converged the lowest candidates, followed each saddle downhill to both its ends by relaxations in short steps, and gave the vibrations, by differences of its forces. Its basis is def2-SVP on H to F, and def2-TZVP on heavier atoms without the main groups' f functions, with diffuse functions on N, chalcogens and halogens. Every structure, vibration and energy here is from DFT or beyond. ", "energies": "Final energies are single points by PySCF, in the def2-TZVPD basis with density fitting, in SMD's continuum of water at 25 °C, with SMD18's radii for Br and I and at least 2 Å for each metal. Elements past Kr have def2's scalar-relativistic core potentials, and there is no other relativity, no spin–orbit coupling and no counterpoise correction. The second continuum is C-PCM, with 1.2 times the van der Waals radii (1.32 Å for H, and at least 2.4 Å for metals) and no surface tensions. The values in a vacuum are on the same structures. There most ions with two or more negative charges don't bind their last electrons, which only the basis holds in. CCSD(T) is a composite estimate of its basis limit in a vacuum, with ωB97M-V's solvation energy added: Hartree–Fock in quadruple zeta, MP2's correlation extrapolated from triple and quadruple zeta (both by PySCF), and Psi4's DLPNO-CCSD(T) less its local MP2 in triple zeta, with its normal cut-offs, but for a tight one on pairs and looser ones on triples. The bases are jun-cc-pV(n+d)Z for H, B to F and Al to Cl, cc-pwCVnZ for the d block, and aug-cc-pwCVnZ less its highest diffuse shell for the heavier p block, with core potentials from Cu on. The d block's outer cores and the heavier p block's d shells are correlated, and other cores are frozen. On 14 small reactions of ours, the local approximation was 0.014 eV (0.6% of their mean size) from canonical CCSD(T) on average, and at most 0.04 eV (3%), and bound every complex a little too weakly.", "charges_and_bond_orders": "Charges, Wiberg's bond orders (both in intrinsic atomic orbitals) and frontier levels are ωB97M-V's in SMD. Atoms are numbered by their lines in that point's own structure, and angles are in degrees.", "free_energies": "A free energy adds to each method's energy the zero-point and thermal terms of a rigid rotor and harmonic oscillator, with Grimme's free-rotor entropy for soft modes, at 1 mol/L. Each state is the lowest arrangement that was found for it, with no symmetry number or entropy of conformers, so values are for one bond. Changes of conformer and of hydrogen bonds, the moves of protons away from an intermediate's centre or within the reactants' and products' complexes, and a metal's uptake of water are all taken to be fast.", "barriers_and_rates": "The barrier is the largest rise in free energy along the path, from the separate reactants, their complex, or any intermediate that is reached before that rise's top. B3LYP-D4, with estimated thermal terms, judges which minima off the path are so reached. But where such a minimum seemed deep enough to raise the barrier, and its way in lay within about 30 kJ/mol of that top, ωB97M-V at 25 °C settles it for all methods. Every method's barrier is along the path that is lowest by ωB97M-V, which needn't be its own lowest. Rates are Eyring's, with no tunnelling or recrossing. The continuum is that of pure water at 25 °C at every temperature, which is a rough stand-in for a hot or concentrated bath, and its own entropy is counted in the energy. Bringing molecules together costs a gas's entropy here, so a barrier from the separate reactants probably grows too fast with temperature, by roughly 15 kJ/mol in 100 K, and these rates give no reliable activation energy."}, "known_errors": "These calculations missed their check against measurements, in every method. On 31 measured rates of molecules in water, ωB97M-V's barriers are 13 kJ/mol (17%) off on average, which is over a hundredfold in rate. It orders 49 of 53 clearly different pairs of molecules' rates rightly, but its differences are about as far off as the measured ones are large. Against 19 etch rates of Si, Ge and their compounds, each taken as one site's barrier, it's 27 kJ/mol (30%) off, and orders only 16 of 21 clear pairs rightly, so it doesn't predict selectivities. Its 22 activation energies are 30 kJ/mol (51%) too low on average. No molecule tested an oxidation, fluoride's attack on Si, or any bond of Si or Ge but Si–O, and nothing tested HfO₂, ZrO₂, a low-k film or any III–V compound but AlN. For Si–Si and Si–H bonds, ωB97M-V's barriers are 4 kJ/mol (5%) off on average against five etch rates of silicon, in baths with no oxidant. In our own tests, three new searches in place of the one, with an earlier and less thorough way of following them up, moved 102 barriers by 4 kJ/mol (6%) on average, 13 of them by over 10, and by at most 26. Converging and vibrating the structures again in a triple-zeta basis on every atom moved 21 smaller cases' barriers by 1.2 kJ/mol (1.4%) on average, and by at most 4. The forces leave out the grid's response. Adding it, on a finer grid, moved 34 structures' free energies by 0.3 kJ/mol on average (0.4% of a typical barrier), and by at most 3.", "separate_reactants": {"about": "The zero of every level is the cluster alone at 1 mol/L, and the etchant together with its waters at 1 mol/L, each in the continuum.", "cluster": {"centre": "Si2", "centre's_charge": 0.6, "centre's_neighbours": [{"atoms": "Si2–Si8", "group": "SiH(Si)(Si), which leaves", "length_ang": 2.38, "bond_order": 0.94, "charge": 0.01}, {"atoms": "Si2–F1", "group": "F", "length_ang": 1.648, "bond_order": 0.6, "charge": -0.58, "hydrogen_bonds_accepted": 0, "angle_from_the_leaving_atom": 112}, {"atoms": "Si2–Si3", "group": "SiH₂(Si)", "length_ang": 2.354, "bond_order": 0.96, "charge": 0.2, "angle_from_the_leaving_atom": 106}, {"atoms": "Si2–Si10", "group": "SiH₂(Si)", "length_ang": 2.354, "bond_order": 0.96, "charge": 0.2, "angle_from_the_leaving_atom": 106}], "highest_filled_eV": -8.915, "lowest_empty_eV": -0.143}, "etchant_with_its_waters": {"molecules": "HF + 3 H₂O", "highest_filled_eV": -11.694}}, "mechanism": "associative: the centre takes a new group, and the bond breaks afterwards", "lowest_path_found": [{"point": "the reactants' complex", "molecules": "Si₉H₁₃F + HF + 3 H₂O", "free_energy_at_25_C_kJ_per_mol": {"ωB97M-V": 30.2, "PBE0-D3(BJ)": 28.4, "r²SCAN-D4": 29.5, "LC-ωPBE-D3(BJ)": 30.5, "ωB97M-V in C-PCM": 36.8}, "energy_without_thermal_terms_by_ωB97M-V_kJ_per_mol": -22.1, "centre": "Si2", "centre's_charge": 0.57, "centre's_neighbours": [{"atoms": "Si2–Si9", "group": "SiH(Si)(Si), which leaves", "length_ang": 2.378, "bond_order": 0.94, "charge": 0.01}, {"atoms": "Si2–F1", "group": "F", "length_ang": 1.659, "bond_order": 0.59, "charge": -0.56, "hydrogen_bonds_accepted": 1, "angle_from_the_leaving_atom": 112}, {"atoms": "Si2–Si3", "group": "SiH₂(Si)", "length_ang": 2.352, "bond_order": 0.96, "charge": 0.22, "angle_from_the_leaving_atom": 106}, {"atoms": "Si2–Si7", "group": "SiH₂(Si)", "length_ang": 2.351, "bond_order": 0.96, "charge": 0.21, "angle_from_the_leaving_atom": 106}]}, {"point": "saddle 1", "what": "Between the two ends of its descents, Si2–F11 forms and H28 moves from F11 to O14.", "unstable_mode_per_cm": "134i", "that_mode_mostly_changes": ["Si2–F11", "F11–H28"], "free_energy_at_25_C_kJ_per_mol": {"ωB97M-V": 51.4, "PBE0-D3(BJ)": 56.4, "r²SCAN-D4": 50.0, "LC-ωPBE-D3(BJ)": 56.4, "ωB97M-V in C-PCM": 62.0}, "energy_without_thermal_terms_by_ωB97M-V_kJ_per_mol": -2.9, "centre": "Si2", "centre's_charge": 0.71, "centre's_neighbours": [{"atoms": "Si2–Si9", "group": "SiH(Si)(Si), which leaves", "length_ang": 2.368, "bond_order": 0.93, "charge": 0.01}, {"atoms": "Si2–F1", "group": "F", "length_ang": 1.669, "bond_order": 0.57, "charge": -0.57, "hydrogen_bonds_accepted": 1, "angle_from_the_leaving_atom": 120}, {"atoms": "Si2–Si3", "group": "SiH₂(Si)", "length_ang": 2.406, "bond_order": 0.88, "charge": 0.11, "angle_from_the_leaving_atom": 100}, {"atoms": "Si2–Si7", "group": "SiH₂(Si)", "length_ang": 2.351, "bond_order": 0.94, "charge": 0.21, "angle_from_the_leaving_atom": 110}, {"atoms": "Si2–F11", "group": "F", "length_ang": 2.138, "bond_order": 0.2, "charge": -0.64, "hydrogen_bonds_accepted": 1, "angle_from_the_leaving_atom": 82}], "other_changing_bonds": [{"atoms": "F11–H28", "length_ang": 1.347, "bond_order": 0.24}, {"atoms": "O14–H28", "length_ang": 1.064, "bond_order": 0.58}]}, {"point": "intermediate 1", "what": "an adduct", "molecules": "Si₉H₁₃F₂⁻ + H₃O⁺ + 2 H₂O", "free_energy_at_25_C_kJ_per_mol": {"ωB97M-V": 45.5, "PBE0-D3(BJ)": 49.9, "r²SCAN-D4": 43.4, "LC-ωPBE-D3(BJ)": 53.6, "ωB97M-V in C-PCM": 59.2}, "energy_without_thermal_terms_by_ωB97M-V_kJ_per_mol": -9.8, "centre": "Si2", "centre's_charge": 0.79, "centre's_neighbours": [{"atoms": "Si2–Si9", "group": "SiH(Si)(Si), which leaves", "length_ang": 2.382, "bond_order": 0.91, "charge": -0.01}, {"atoms": "Si2–F1", "group": "F", "length_ang": 1.69, "bond_order": 0.54, "charge": -0.58, "hydrogen_bonds_accepted": 1, "angle_from_the_leaving_atom": 123}, {"atoms": "Si2–Si3", "group": "SiH₂(Si)", "length_ang": 2.445, "bond_order": 0.82, "charge": 0.08, "angle_from_the_leaving_atom": 97}, {"atoms": "Si2–Si7", "group": "SiH₂(Si)", "length_ang": 2.362, "bond_order": 0.93, "charge": 0.18, "angle_from_the_leaving_atom": 109}, {"atoms": "Si2–F11", "group": "F", "length_ang": 1.878, "bond_order": 0.33, "charge": -0.62, "hydrogen_bonds_accepted": 1, "angle_from_the_leaving_atom": 87}]}, {"point": "saddle 2", "what": "Between the two ends of its descents, Si2–Si9 breaks.", "unstable_mode_per_cm": "97i", "that_mode_mostly_changes": ["Si2–Si9"], "free_energy_at_25_C_kJ_per_mol": {"ωB97M-V": 66.5, "PBE0-D3(BJ)": 74.3, "r²SCAN-D4": 69.9, "LC-ωPBE-D3(BJ)": 87.7, "ωB97M-V in C-PCM": 84.1}, "energy_without_thermal_terms_by_ωB97M-V_kJ_per_mol": 12.7, "centre": "Si2", "centre's_charge": 1.1, "centre's_neighbours": [{"atoms": "Si2–Si9", "group": "SiH(Si)(Si), which leaves", "length_ang": 3.386, "bond_order": 0.18, "charge": -0.43}, {"atoms": "Si2–F1", "group": "F", "length_ang": 1.649, "bond_order": 0.59, "charge": -0.57, "hydrogen_bonds_accepted": 1, "angle_from_the_leaving_atom": 82}, {"atoms": "Si2–Si3", "group": "SiH₂(Si)", "length_ang": 2.352, "bond_order": 0.94, "charge": 0.17, "angle_from_the_leaving_atom": 77}, {"atoms": "Si2–Si7", "group": "SiH₂(Si)", "length_ang": 2.354, "bond_order": 0.94, "charge": 0.17, "angle_from_the_leaving_atom": 79}, {"atoms": "Si2–F11", "group": "F", "length_ang": 1.662, "bond_order": 0.56, "charge": -0.61, "hydrogen_bonds_accepted": 0, "angle_from_the_leaving_atom": 178}]}, {"point": "intermediate 2", "what": "an intermediate with the bond broken and a new group on the centre", "molecules": "Si₉H₁₃F₂⁻ + H₃O⁺ + 2 H₂O", "free_energy_at_25_C_kJ_per_mol": {"ωB97M-V": 59.8, "PBE0-D3(BJ)": 67.8, "r²SCAN-D4": 59.1, "LC-ωPBE-D3(BJ)": 81.6, "ωB97M-V in C-PCM": 73.1}, "energy_without_thermal_terms_by_ωB97M-V_kJ_per_mol": 8.5, "centre": "Si2", "centre's_charge": 1.16, "centre's_neighbours": [{"atoms": "Si2–Si9", "group": "SiH(Si)(Si), which leaves", "length_ang": 4.315, "bond_order": 0, "charge": -0.4}, {"atoms": "Si2–F1", "group": "F", "length_ang": 1.638, "bond_order": 0.61, "charge": -0.57, "hydrogen_bonds_accepted": 1, "angle_from_the_leaving_atom": 65}, {"atoms": "Si2–Si3", "group": "SiH₂(Si)", "length_ang": 2.356, "bond_order": 0.94, "charge": 0.17, "angle_from_the_leaving_atom": 86}, {"atoms": "Si2–Si7", "group": "SiH₂(Si)", "length_ang": 2.365, "bond_order": 0.94, "charge": 0.15, "angle_from_the_leaving_atom": 72}, {"atoms": "Si2–F11", "group": "F", "length_ang": 1.636, "bond_order": 0.62, "charge": -0.58, "hydrogen_bonds_accepted": 0, "angle_from_the_leaving_atom": 163}]}, {"point": "saddle 3", "what": "Between the two ends of its descents, H29 moves from O12 to Si9.", "unstable_mode_per_cm": "722i", "that_mode_mostly_changes": ["O12–H29", "Si9–H29"], "free_energy_at_25_C_kJ_per_mol": {"ωB97M-V": 53.2, "PBE0-D3(BJ)": 58.9, "r²SCAN-D4": 46.2, "LC-ωPBE-D3(BJ)": 70.9, "ωB97M-V in C-PCM": 61.8}, "energy_without_thermal_terms_by_ωB97M-V_kJ_per_mol": 16.6, "note": "By ωB97M-V, with the thermal terms, it lies under a neighbouring minimum, and so is no barrier from that side.", "centre": "Si2", "centre's_charge": 1.17, "centre's_neighbours": [{"atoms": "Si2–Si9", "group": "SiH(Si)(Si), which leaves", "length_ang": 4.434, "bond_order": 0, "charge": -0.27}, {"atoms": "Si2–F1", "group": "F", "length_ang": 1.636, "bond_order": 0.61, "charge": -0.57, "hydrogen_bonds_accepted": 1, "angle_from_the_leaving_atom": 56}, {"atoms": "Si2–Si3", "group": "SiH₂(Si)", "length_ang": 2.349, "bond_order": 0.94, "charge": 0.17, "angle_from_the_leaving_atom": 91}, {"atoms": "Si2–Si7", "group": "SiH₂(Si)", "length_ang": 2.362, "bond_order": 0.94, "charge": 0.16, "angle_from_the_leaving_atom": 72}, {"atoms": "Si2–F11", "group": "F", "length_ang": 1.632, "bond_order": 0.63, "charge": -0.58, "hydrogen_bonds_accepted": 0, "angle_from_the_leaving_atom": 154}], "other_changing_bonds": [{"atoms": "Si9–H29", "length_ang": 1.923, "bond_order": 0.44}, {"atoms": "O12–H29", "length_ang": 1.171, "bond_order": 0.47}]}, {"point": "the products' complex", "molecules": "Si₉H₁₄F₂ + 3 H₂O", "free_energy_at_25_C_kJ_per_mol": {"ωB97M-V": -81.0, "PBE0-D3(BJ)": -46.3, "r²SCAN-D4": -63.8, "LC-ωPBE-D3(BJ)": -64.8, "ωB97M-V in C-PCM": -79.1}, "energy_without_thermal_terms_by_ωB97M-V_kJ_per_mol": -126.0, "centre": "Si2", "centre's_charge": 1.17, "centre's_neighbours": [{"atoms": "Si2–Si9", "group": "SiH₂(Si)(Si), which leaves", "length_ang": 4.484, "bond_order": 0, "charge": 0.21}, {"atoms": "Si2–F1", "group": "F", "length_ang": 1.634, "bond_order": 0.62, "charge": -0.58, "hydrogen_bonds_accepted": 0}, {"atoms": "Si2–Si3", "group": "SiH₂(Si)", "length_ang": 2.352, "bond_order": 0.94, "charge": 0.18}, {"atoms": "Si2–Si7", "group": "SiH₂(Si)", "length_ang": 2.353, "bond_order": 0.94, "charge": 0.17}, {"atoms": "Si2–F11", "group": "F", "length_ang": 1.647, "bond_order": 0.58, "charge": -0.6, "hydrogen_bonds_accepted": 0}]}], "barrier": {"at_25_C_kJ_per_mol": {"ωB97M-V": 66.5, "PBE0-D3(BJ)": 74.3, "r²SCAN-D4": 69.9, "LC-ωPBE-D3(BJ)": 87.7, "ωB97M-V in C-PCM": 84.1}, "range_over_the_methods_kJ_per_mol": 21.2, "that_range_as_percent_of_ωB97M-V's_barrier": 32, "by_ωB97M-V_it_runs": "from the separate reactants to saddle 2", "its_parts_by_ωB97M-V_kJ_per_mol": {"energy_in_a_vacuum": 56.9, "the_continuum": -44.2, "zero_point_energy": 3.8, "thermal_enthalpy": 2.0, "minus_T_times_entropy": 47.9}, "the_same_rise_by_the_structures'_B3LYP-D4_kJ_per_mol": 90.6}, "rates": [{"celsius": 25, "barrier_by_ωB97M-V_kJ_per_mol": 66.5, "log10_of_the_rate_per_second_with_1_mol_per_L_of_etchant": {"ωB97M-V": 1.2, "PBE0-D3(BJ)": -0.2, "r²SCAN-D4": 0.5, "LC-ωPBE-D3(BJ)": -2.6, "ωB97M-V in C-PCM": -1.9}, "log10_of_the_dilute_rate_constant_from_the_separate_reactants_by_ωB97M-V_L_per_mol_s": 1.2}, {"celsius": 80, "barrier_by_ωB97M-V_kJ_per_mol": 76.3, "log10_of_the_rate_per_second_with_1_mol_per_L_of_etchant": {"ωB97M-V": 1.6, "PBE0-D3(BJ)": 0.4, "r²SCAN-D4": 1.1, "LC-ωPBE-D3(BJ)": -1.6, "ωB97M-V in C-PCM": -1.0}}], "net_reaction": {"about": "That bond's reaction with the neutral reagent, between separate molecules in the continuum with no explicit water, each at 1 mol/L but for water, which is pure. Against eight measured equilibria, ωB97M-V's net reactions are 28 kJ/mol (109%) too favourable for the four in which HF replaces a borate's OH, and 6 (47%) off on average for the rest. Against the NBS tables (Wagman et al., J. Phys. Chem. Ref. Data 11, Suppl. 2, 1982), ωB97M-V in SMD hydrates a lone HF 14 kJ/mol (43%) too weakly, and a water 4 kJ/mol (16%) too strongly, which by itself makes the side with HF too high.", "smiles": "F + F[Si]12[SiH2][SiH]3[SiH2][SiH]([SiH2][SiH]1[SiH2]3)[SiH2]2 >> F[Si]1(F)[SiH2][SiH]2[SiH2][SiH2][SiH2][SiH]([SiH2]2)[SiH2]1", "free_energy_at_25_C_kJ_per_mol": {"ωB97M-V": -105.1, "PBE0-D3(BJ)": -84.4, "r²SCAN-D4": -103.6, "LC-ωPBE-D3(BJ)": -91.4, "CCSD(T)": -97.0, "ωB97M-V in C-PCM": -104.7}, "energy_without_thermal_terms_by_ωB97M-V_kJ_per_mol": -134.9}, "starts_in_the_search": 9044, "series": ["A bond across the dimer of a nine-atom cage cut from Si(100) and capped with H, in which what changes is the centre's groups", "Si–Si bonds of a centre with F in cages cut from silicon, in which what changes is the site", "SiF–Si across the dimer of a nine-atom cage cut from Si(100) and capped with H with each etchant"], "structures_ang": {"the separate cluster": ["F -3.486 -0.109 1.124", "Si -1.876 0.014 0.792", "Si -1.090 2.230 0.892", "Si 0.781 2.036 -0.520", "Si 2.333 0.536 0.418", "Si 1.352 -1.550 0.894", "Si 0.312 -2.392 -1.038", "Si -1.350 -0.764 -1.395", "Si -0.238 1.053 -2.395", "Si -0.539 -1.249 2.261", "H -2.074 3.180 0.304", "H -0.768 2.658 2.279", "H 1.432 3.346 -0.802", "H 3.463 0.340 -0.533", "H 2.888 1.119 1.672", "H 2.357 -2.471 1.492", "H 1.226 -2.518 -2.205", "H -0.282 -3.726 -0.752", "H -2.542 -1.249 -2.143", "H -1.198 2.011 -3.009", "H 0.725 0.611 -3.438", "H -0.264 -0.537 3.537", "H -1.161 -2.568 2.563"], "the reactants' complex": ["F -0.818 2.386 -1.064", "Si -1.161 0.945 -0.318", "Si -3.473 0.559 -0.137", "Si -3.445 -1.789 0.012", "Si -2.296 -2.450 1.957", "Si -0.132 -1.530 2.047", "Si -0.261 0.811 1.851", "Si 1.037 -2.039 0.073", "Si -0.270 -0.904 -1.520", "Si -2.143 -2.286 -1.879", "F 2.775 3.684 0.772", "O 3.858 1.106 0.805", "O 3.163 0.987 -1.857", "O 1.855 3.284 -1.418", "H -4.072 1.244 1.039", "H -4.188 0.985 -1.371", "H -4.809 -2.386 -0.015", "H -3.065 -2.018 3.157", "H -2.200 -3.935 1.985", "H 0.565 -1.966 3.289", "H -1.133 1.462 2.864", "H 1.100 1.404 1.918", "H 2.419 -1.496 0.152", "H 1.112 -3.497 -0.213", "H 0.443 -0.505 -2.761", "H -2.876 -1.896 -3.115", "H -1.764 -3.720 -1.983", "H 2.354 3.540 -0.156", "H 3.489 2.000 0.957", "H 3.278 0.510 1.305", "H 3.959 1.079 -2.403", "H 3.490 0.926 -0.925", "H 0.906 3.069 -1.354", "H 2.304 2.435 -1.693"], "saddle 1": ["F 2.401 0.162 -1.410", "Si 1.132 -0.572 -0.612", "Si 2.399 -1.484 1.219", "Si 0.780 -1.710 2.912", "Si -0.950 -3.158 2.246", "Si -1.747 -2.598 0.105", "Si 0.117 -2.566 -1.335", "Si -2.451 -0.357 0.131", "Si -0.429 0.755 0.575", "Si -0.049 0.486 2.879", "F 0.069 0.228 -2.285", "O -1.685 3.896 -1.956", "O 2.539 2.981 -1.623", "O 0.325 2.540 -2.914", "H 3.094 -2.776 0.941", "H 3.441 -0.553 1.755", "H 1.305 -2.130 4.244", "H -2.063 -3.099 3.237", "H -0.451 -4.563 2.227", "H -2.808 -3.560 -0.313", "H 0.974 -3.758 -1.077", "H -0.299 -2.605 -2.762", "H -3.492 -0.106 1.167", "H -3.018 0.033 -1.190", "H -0.442 2.178 0.137", "H 0.990 1.427 3.385", "H -1.283 0.693 3.687", "H 0.186 1.518 -2.654", "H -2.487 3.806 -2.496", "H -1.926 3.534 -1.088", "H 2.708 2.044 -1.406", "H 2.415 3.420 -0.766", "H 1.163 2.827 -2.416", "H -0.458 3.068 -2.544"], "intermediate 1": ["F -1.916 1.842 -0.601", "Si -1.102 0.631 0.252", "Si -2.681 -1.044 -0.572", "Si -1.522 -3.089 -0.494", "Si -0.892 -3.609 1.707", "Si 0.088 -1.740 2.740", "Si -1.401 0.075 2.528", "Si 1.926 -1.043 1.454", "Si 0.886 -0.403 -0.556", "Si 0.396 -2.415 -1.664", "F -0.011 2.051 0.819", "O 3.409 2.954 -1.433", "O -0.652 3.295 -2.622", "O 1.047 3.708 -0.751", "H -3.058 -0.861 -2.012", "H -3.982 -1.145 0.163", "H -2.207 -4.262 -1.115", "H 0.059 -4.758 1.718", "H -2.090 -4.028 2.493", "H 0.437 -2.059 4.156", "H -1.035 1.143 3.503", "H -2.790 -0.363 2.847", "H 2.590 0.122 2.107", "H 2.952 -2.111 1.287", "H 1.750 0.513 -1.354", "H 0.064 -2.191 -3.101", "H 1.533 -3.378 -1.612", "H 0.671 3.054 -0.071", "H 4.086 3.235 -0.796", "H 3.453 1.983 -1.436", "H -1.134 4.078 -2.932", "H -1.288 2.796 -2.072", "H 0.426 3.620 -1.565", "H 1.988 3.398 -1.014"], "saddle 2": ["F -1.986 1.216 1.544", "Si -1.617 -0.388 1.445", "Si -1.597 -1.212 -0.758", "Si 0.426 -2.265 -1.322", "Si 1.245 -3.468 0.521", "Si 1.839 -2.033 2.284", "Si -0.109 -1.038 3.131", "Si 2.970 -0.120 1.547", "Si 1.289 0.842 0.217", "Si 1.786 -0.405 -1.719", "F -3.067 -0.955 2.026", "O -0.915 2.101 -3.491", "O -0.759 3.287 -1.255", "O -3.031 3.115 -0.188", "H -1.860 -0.075 -1.684", "H -2.757 -2.147 -0.884", "H 0.188 -3.207 -2.456", "H 0.238 -4.462 0.993", "H 2.447 -4.241 0.091", "H 2.492 -2.828 3.367", "H 0.243 0.182 3.913", "H -0.855 -1.947 4.052", "H 4.295 -0.449 0.935", "H 3.277 0.668 2.781", "H 1.907 2.186 -0.145", "H 3.197 -0.807 -2.017", "H 1.286 0.230 -2.981", "H -1.606 1.421 -3.420", "H -3.312 3.931 0.258", "H -0.095 1.598 -3.641", "H -0.155 2.761 -0.684", "H -0.812 2.795 -2.172", "H -1.709 3.251 -0.811", "H -2.883 2.463 0.524"], "intermediate 2": ["F 1.910 -1.906 0.490", "Si 0.375 -2.209 0.977", "Si -0.744 -3.345 -0.757", "Si -1.923 -1.825 -2.094", "Si -3.367 -0.678 -0.640", "Si -2.116 0.871 0.603", "Si -0.585 -0.286 1.964", "Si -1.008 2.272 -0.921", "Si 0.800 1.057 -1.810", "Si -0.441 -0.380 -3.211", "F 0.632 -3.271 2.193", "O 2.931 1.570 0.532", "O 3.801 -0.380 1.952", "O 1.597 3.268 1.940", "H 0.270 -4.131 -1.513", "H -1.671 -4.295 -0.080", "H -2.729 -2.635 -3.056", "H -4.392 0.063 -1.428", "H -4.090 -1.643 0.237", "H -3.026 1.596 1.540", "H 0.522 0.576 2.459", "H -1.301 -0.830 3.155", "H -0.541 3.462 -0.135", "H -2.071 2.815 -1.827", "H 1.210 2.027 -2.908", "H -1.288 0.317 -4.233", "H 0.444 -1.285 -4.011", "H 2.400 2.229 1.112", "H 2.280 1.208 -0.184", "H 3.256 0.791 1.121", "H 3.538 -0.301 2.883", "H 3.306 -1.147 1.613", "H 1.138 2.811 2.664", "H 0.882 3.613 1.377"], "saddle 3": ["F 1.726 -1.741 0.302", "Si 0.324 -2.175 1.025", "Si -0.900 -3.385 -0.574", "Si -1.911 -1.811 -1.988", "Si -3.421 -0.642 -0.622", "Si -2.216 0.862 0.717", "Si -0.688 -0.313 2.068", "Si -1.153 2.352 -0.753", "Si 0.700 1.283 -1.726", "Si -0.326 -0.406 -3.024", "F 0.850 -3.161 2.215", "O 2.918 1.611 0.373", "O 3.891 -0.493 1.629", "O 1.650 3.195 2.078", "H 0.035 -4.302 -1.280", "H -1.918 -4.190 0.153", "H -2.665 -2.574 -3.028", "H -4.376 0.137 -1.460", "H -4.216 -1.605 0.190", "H -3.151 1.545 1.660", "H 0.391 0.554 2.613", "H -1.420 -0.914 3.219", "H -0.719 3.537 0.053", "H -2.229 2.861 -1.660", "H 1.012 2.241 -2.857", "H -1.066 0.170 -4.190", "H 0.686 -1.329 -3.626", "H 2.448 2.187 1.052", "H 2.101 1.307 -0.409", "H 3.280 0.798 0.850", "H 4.824 -0.651 1.413", "H 3.407 -1.237 1.231", "H 1.209 2.667 2.763", "H 0.923 3.621 1.595"], "the products' complex": ["F -2.493 0.175 -3.194", "Si -1.434 0.855 -2.151", "Si -2.564 1.618 -0.234", "Si -1.291 1.411 1.729", "Si -0.024 -0.562 1.795", "Si 1.509 -0.607 0.018", "Si 0.564 -0.387 -2.125", "Si 2.957 1.223 0.280", "Si 1.681 3.182 0.083", "Si 0.150 3.261 1.858", "F -1.064 2.225 -2.989", "O -2.146 -1.333 -0.785", "O -0.823 -3.716 -0.792", "O 0.879 -4.300 1.307", "H -3.849 0.882 -0.112", "H -2.886 3.060 -0.437", "H -2.226 1.446 2.892", "H 0.775 -0.548 3.054", "H -0.893 -1.763 1.829", "H 2.298 -1.872 0.060", "H 0.293 -1.719 -2.728", "H 1.552 0.311 -2.996", "H 4.023 1.180 -0.759", "H 3.611 1.194 1.618", "H 0.923 3.118 -1.197", "H -0.643 4.521 1.816", "H 0.902 3.233 3.144", "H 1.117 -5.240 1.332", "H -0.282 -3.760 -1.594", "H -3.022 -1.547 -1.139", "H 2.537 4.400 0.049", "H -0.197 -3.909 -0.053", "H 1.725 -3.837 1.199", "H -1.659 -2.196 -0.775"]}, "run_times": ["search by a learned potential (OrbMol-v2) plus a model of solvation (34 atoms): 849 s on 32 vCPUs (AMD EPYC).", "convergence of saddles, with the descents to their ends, by B3LYP-D4 in C-PCM water, in PySCF, 3 runs (34 atoms): 1,671 to 3,667 s each on 16 vCPUs (AMD EPYC, Intel Xeon).", "relaxation of the lowest candidates by B3LYP-D4 in C-PCM water, in PySCF, 7 runs (23 to 34 atoms): 75 to 1,299 s each on 16 vCPUs (AMD EPYC, Intel Xeon).", "vibrations by B3LYP-D4 in C-PCM water, in PySCF, 16 runs (23 to 34 atoms): 450 to 1,154 s each on 32 vCPUs (AMD EPYC, Intel Xeon).", "search by a learned potential (OrbMol-v2) plus a model of solvation, 3 runs (11 to 25 atoms): 33 to 238 s each on 16 vCPUs (AMD EPYC).", "relaxation of the lowest candidates by B3LYP-D4 in C-PCM water, in PySCF, 2 runs (2 to 11 atoms): 12 to 117 s each on 4 vCPUs (AMD EPYC).", "vibrations by B3LYP-D4 in C-PCM water, in PySCF, 2 runs (2 to 11 atoms): 7 to 113 s each on 4 vCPUs (AMD EPYC).", "search by a learned potential (OrbMol-v2) plus a model of solvation (2 atoms): 11 s on 4 vCPUs (AMD EPYC).", "def2-TZVPD single points in PySCF, in four functionals in SMD water, and in ωB97M-V also in C-PCM and a vacuum, 8 runs (25 to 34 atoms): 537 to 1,275 s each on 8 vCPUs (AMD EPYC, Intel Xeon).", "def2-TZVPD single points in PySCF, in four functionals in SMD water, and in ωB97M-V also in C-PCM and a vacuum, 3 runs (2 to 23 atoms): 11 to 655 s each on 4 vCPUs (AMD EPYC, Intel Xeon)."]}